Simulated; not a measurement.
{"formula": "RbGeH", "space_group": "P2_1/m", "property": "one free layer's structure and bands, and the energy to peel it off the crystal", "method": {"name": "r²SCAN+rVV10, with HSE06 for the gap that is marked so", "program": "dft", "known_error": "In our tests its exfoliation energies lay within the wide scatter of measurements for three crystals and 35% under the one measurement for a fourth, the gaps of 11 monolayers were on average a fifth narrower than tunnelling spectra give on a substrate (which itself narrows them), and the ionisation energies of three dichalcogenides were within 0.15 eV of the usual values on a substrate, so that with the narrow gaps their affinities came out 0.4 to 0.6 eV too large, while wide-gap BN's ionisation energy was 1.5 eV too small. Those tests were all without HSE06."}, "notes": ["Energies are for each Å² that the layer has in the crystal.", "X lies along the layer's a, and Y along its b.", "The layer's values leave out spin–orbit coupling.", "The layer was relaxed with about 14 Å of vacuum between its images, keeping its symmetry, and wasn't tested for distortions or unstable vibrations. Its cell is converged to about 0.3% by its stress, with any steps made between relaxations in fixed cells.", "The space group and the ground state are the bulk crystal's, as are the sizes of the errors in the later notes, though their warnings about the method hold for the layer too."], "caution": "Some of these results are doubtful; see the notes after them.", "values": {"exfoliation_energy_meV_per_Å2": 21.5, "exfoliation_energy_meV_per_atom": 79, "layer_band_gap_eV": 0.5, "layer_gap_is_direct": false, "layer_least_direct_gap_eV": 1.11, "layer_valence_top_at": "Y", "layer_conduction_bottom_at": "Γ", "layer_band_gap_hse06_eV": 0.68, "layer_ionisation_energy_eV": 1.91, "layer_electron_affinity_eV": 1.41, "layer_magnetic_order": "none", "layer_thickness_between_outermost_nuclei_Å": 4.21, "layer_strain_when_freed_percent": {"least": -6.1, "greatest": 0.3}, "layer_spacing_in_the_crystal_Å": 6.67, "shortest_contact_between_layers_Å": 3.87}, "structure": {"free_layer": {"layer_group_in_its_standard_setting": "p2_1/m11", "cell": {"a": 4.172, "b": 4.994, "gamma": 90.0}, "columns": ["element", "x", "y", "height_Å"], "atoms": [["Rb", 0.25, 0.9753, -2.104], ["Rb", 0.75, 0.0247, 2.104], ["Ge", 0.75, 0.4755, -0.777], ["Ge", 0.25, 0.5245, 0.777], ["H", 0.75, 0.156, -0.619], ["H", 0.25, 0.844, 0.619]], "relaxed_in": "r²SCAN+rVV10"}, "bulk_crystal": {"cell": {"a": 5.319, "b": 4.159, "c": 7.114, "beta": 110.43}, "sites": [["Rb", "2e", 0.1665, 0.25, 0.3012], ["Ge", "2e", 0.4235, 0.25, 0.8817], ["H", "2e", 0.1328, 0.25, 0.9024]], "relaxed_in": "r²SCAN+rVV10", "starting_structure": "a calculated one from the Open Quantum Materials Database"}}, "ground_state": {"method": "r²SCAN+rVV10", "program": "dft", "energy_above_hull_meV_per_atom": 4, "magnetic_order": "none"}, "notes_on_the_results": {"notes": ["Those differ slightly, which adds to the error of any difference between the runs, and can by itself fail a check.", "Where the edges lie is less sure than the gap, since other valleys may come close.", "In HSE06, by the DFT code, at the same positions and without spin–orbit coupling, the layer's gap is 0.68 eV, indirect by 0.63 eV. The crystal's gap in HSE06 is 1.04 eV.", "The lowest empty level lies so near the vacuum's that it may be a diffuse state, which spreads out from the layer's faces. Its depth, and so the gap and the affinity, can depend much on the functional.", "The shortest contact between the crystal's layers is Rb–Ge, which may be partly a chemical bond, unlike those in the van der Waals crystals of our tests.", "The remaining notes are on the crystal's structure and ground state.", "At its size, the gap in r²SCAN+rVV10 is typically 20 to 40% too narrow, by our tests, and can be under half the real one."]}, "run_times": {"this_property": ["r²SCAN+rVV10 single point, 2 runs (6 atoms, 288 k-points): 8 to 9 s each on 4 vCPUs (AMD EPYC).", "r²SCAN+rVV10 single point (6 atoms, 288 k-points): 7 s on 16 vCPUs (AMD EPYC).", "r²SCAN+rVV10 single point, 2 runs (6 atoms, cell with vacuum): 12 s (56 k-points) and 15 s (48 k-points) on 4 vCPUs (AMD EPYC).", "r²SCAN+rVV10 relaxation in a fixed cell, 7 runs (6 atoms, 48 k-points, cell with vacuum): from 18 s to 35 s (both of those: 4 steps) on 16 vCPUs (AMD EPYC), summing to 3.0 min.", "r²SCAN+rVV10 single point with band energies (6 atoms, 56 k-points, bands at 107 k-points, cell with vacuum): 13 s on 16 vCPUs (AMD EPYC).", "r²SCAN+rVV10 single point with band energies (6 atoms, 56 k-points, bands at 20 k-points, cell with vacuum): 18 s on 4 vCPUs (AMD EPYC).", "HSE06 single point with band energies (6 atoms, 50 k-points, bands at 3 k-points): 20 s on 32 vCPUs (AMD EPYC).", "HSE06 single point with band energies (6 atoms, 96 k-points, bands at 3 k-points): 11 s on 16 vCPUs (AMD EPYC).", "Together these used 71 vCPU-minutes."]}}